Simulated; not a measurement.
{"material": "Cmcm CaPtO₃(110) on Immm CsS(101)", "family": "junctions of semiconductors and insulators", "design": {"substrate": "CsS", "film": "CaPtO3", "fit": 1}, "method": "One abrupt interface between two stoichiometric slabs in vacuum, at 0 K, with the film strained to the substrate. Indices are on the axes of each space group's standard setting. Each crystal was relaxed beforehand in r²SCAN+rVV10 in VASP. The learned potential PET-MAD ranked its faces and endings, and with D3 chose the arrangement, and but for magnetic metals and some other magnets set the film's thinning and inner displacements and each slab's far face, which DFT holds as they are. r²SCAN+rVV10 in our DFT code (PAW, 480 eV, dipole correction) relaxed up to 6 Å on each side of the interface, and the same atoms of each slab alone, for up to three pairs of endings. The values are those of the pair with the highest work of separation less the cost of its two cuts, which is the potential's less what the bare slabs gain in DFT. Band edges are those of the unstrained bulk crystals in HSE06, plus any spin–orbit shift from r²SCAN in VASP, lined up by the atoms' potentials in each slab's middle, and followed to the interface along any field there.", "check_against_measurements": {"summary": "The valence offsets were compared with published measurements on 103 pairs, whatever face was measured, and the conduction offsets on 40, many of them derived from measured gaps. They were 0.91 and 0.93 eV off (root mean square). Half of the valence offsets were within 0.38 eV, but 19 missed by over 1 eV, and the worst by 3.9 eV. Sorted afterwards, those with a face that is said to be made neutral by a partly filled plane, or with a warning of a field, did no better than predicting no change, and those with a gap of over 6 eV were about 1.2 eV off. The work and the dipole are unchecked. About a fifth of the library was added after this comparison: most of its magnets, ordered alloys and semimetals, every crystal of over 24 atoms, and those with Pr, Nd or a noble gas.", "properties": {"valence offset": {"bar": "missed, with a mean error in a change of 0.92 eV, against a bar of 0.35 and 1.76 for predicting no change", "least_change_taken_as_resolved": "0.95 eV"}, "conduction offset": {"bar": "missed, with a mean error in a change of 0.70 eV, against a bar of 0.35 and 1.42 for predicting no change", "least_change_taken_as_resolved": "0.95 eV"}}}, "known_limit": "Our DFT code often warns that a k-mesh, which is shifted off Γ, lacks the crystal's symmetry. For 107 bulk crystals with that warning, the HSE06 gaps were within 0.1 eV of VASP's. Its effect on the slabs is untested.", "warnings": ["Nothing tests how far the two crystals would react in time, or whether this interface could be grown. Other faces, endings or oxygen contents can give very different values."], "caution": "Some of these results are doubtful; see the notes after them.", "substrate": {"formula": "CsS", "space_group": "Immm", "lattice_lengths_A": [5.132, 7.331, 8.886], "face": "(101)", "cells_in_the_ending": 1, "outer_planes_before_relaxing": "Cs, S₂ at 1.2 Å, Cs at 2.4 Å", "on_the_relaxed_bare_face": "each element's outermost atom lies at a depth of 0.0 Å for Cs and 1.1 Å for S", "hse06_gap_eV": 2.7, "r2scan_rvv10_gap_without_spin_orbit_coupling_eV": 1.91, "spin_orbit_coupling_included": true, "bare_ionisation_energy_eV": 3.16, "bare_electron_affinity_eV": 0.46}, "film": {"formula": "CaPtO3", "space_group": "Cmcm", "lattice_lengths_A": [3.142, 9.849, 7.357], "face": "(110)", "cells_in_the_ending": 1, "outer_planes_before_relaxing": "O₂, Ca at 0.4 Å, Pt₂O at 1.0 Å, O at 1.4 Å", "on_the_relaxed_bare_face": "each element's outermost atom lies at a depth of 0.0 Å for O, 0.4 Å for Ca and 1.1 Å for Pt", "note": "The lattice lengths are the unstrained crystal's, and the bare levels the strained film's.", "hse06_gap_eV": 3.11, "r2scan_rvv10_gap_without_spin_orbit_coupling_eV": 1.64, "spin_orbit_coupling_included": true, "bare_ionisation_energy_eV": 6.32, "bare_electron_affinity_eV": 3.21}, "fit": "2 cells of CaPtO₃(110) on 2 of CsS(101), with [001] along [010], in 75.2 Å² and 200 atoms; the film is strained by −0.4% and −0.7% in the plane and +0.6% along its normal", "values": {"valence_offset_eV": 0.41, "conduction_offset_eV": 0.82, "work_of_separation_J_per_m2": 0.96, "shortest_distance_across_A": 2.4, "interface_dipole_eV": 3.57, "alignment": "staggered (type II), with the lower conduction edge in CsS and the higher valence edge in CaPtO₃"}, "standard_errors": {}, "definitions": {"valence_offset_eV": "The film's valence edge less the substrate's.", "conduction_offset_eV": "The film's conduction edge less the substrate's.", "work_of_separation_J_per_m2": "The energy to part the interface into two relaxed slabs, with the film still strained.", "shortest_distance_across_A": "The shortest distance between an atom of the substrate and one of the film.", "interface_dipole_eV": "How far joining raises the film's levels against the substrate's, from where a common vacuum level puts them."}, "search": ["the learned potential PET-MAD, with D3's dispersion, relaxed 32 placings of 2 pairs of endings, and has a work of separation of 0.98 J/m² for this one", "CsS ends, before relaxing and in one cell of its face, in Cs, S₂ at 1.2 Å, Cs at 2.4 Å", "CaPtO₃ ends, before relaxing and in one cell of its face, in O₂, Ca at 0.4 Å, Pt₂O at 1.0 Å, O at 1.4 Å"], "other_endings": ["in the same DFT with CaPtO₃ ending in O, O at 0.8 Å, Ca at 1.1 Å, Pt₂O at 1.8 Å (the cut goes through a plane of O₂, and leaves it partly filled, with O), which ranks 0.51 J/m² behind: valence offset −0.73 eV, conduction offset −0.32 eV, dipole +2.85 eV and work of separation 0.61 J/m², with a bare ionisation energy of 6.74 eV for CaPtO₃ and O–Cs nearest across (its joined cell's furthest atom, of Ca, moved 1.40 Å; less sure, for next to no gap in the joined cell, states deep in a bare slab's gap and a rearranged joined cell)"], "bonding": "shortest distance across 2.40 Å (Pt–S, the film's atom first); contacts within 1.17 times their covalent radii and 0.7 Å of both atoms' shortest: Pt–S 2.7 per nm² at 2.40 Å, Ca–S 2.7 per nm² at 2.76 Å, O–Cs 10.6 per nm² at 2.77–3.36 Å, Ca–Cs 2.7 per nm² at 3.28–3.40 Å", "structure": {"cell_A": [[4.262, 5.965, 0.0], [-8.349, 5.965, 0.0], [0.0, 0.0, 57.6]], "symbols": "Cs S S Cs Cs S S Cs Cs S S Cs Cs S S Cs Cs S S Cs Cs S S Cs Cs S S Cs Cs S S Cs Cs S S Cs Cs S S Cs O O Ca O Pt Pt O Ca O O O O Ca O Pt Pt O Ca O O O O Ca O Pt Pt O Ca O O O O Ca O Pt Pt O Ca O O O O Ca O Pt Pt O Ca O O O O Ca O Pt Pt O Ca O O O O Ca O Pt Pt O Ca O O O O Ca O Pt Pt O Ca O O O O Ca O Pt Pt O Ca O O O O Ca O Pt Pt O Ca O O O O Ca O Pt Pt O Ca O O O O Ca O Pt Pt O Ca O O O O Ca O Pt Pt O Ca O O O O Ca O Pt Pt O Ca O O O O Ca O Pt Pt O Ca O O O O Ca O Pt Pt O Ca O O", "substrate_atoms": 40, "positions_from_the_learned_potential_A": [[-0.37, 4.77, 6.88], [1.47, 2.15, 8.0], [2.7, 3.87, 7.99], [-3.74, 7.18, 9.16], [1.7, 3.3, 11.25], [-4.75, 6.6, 12.43], [-3.52, 8.32, 12.43], [-1.62, 5.66, 13.61], [-4.56, 7.77, 15.7], [3.65, 5.11, 16.88], [0.61, 0.86, 16.88], [0.47, 4.17, 18.05], [-2.48, 6.27, 20.15], [-0.57, 3.62, 21.32], [0.65, 5.33, 21.32], [-5.75, 8.61, 21.6], [-0.16, 4.6, 25.12], [-6.55, 7.9, 24.72], [-5.35, 9.57, 24.72], [-3.45, 6.94, 25.31], [-6.67, 4.77, 6.88], [-0.58, 8.12, 8.0], [-3.6, 3.87, 7.99], [-1.7, 1.22, 9.16], [-4.61, 3.3, 11.25], [1.56, 6.6, 12.43], [-1.48, 2.35, 12.43], [-3.66, 11.62, 13.61], [1.74, 7.77, 15.7], [-2.66, 5.11, 16.88], [-1.43, 6.82, 16.88], [-5.83, 4.17, 18.05], [3.83, 6.27, 20.15], [-2.61, 9.58, 21.32], [-5.65, 5.33, 21.32], [-3.76, 2.69, 22.47], [-2.18, 10.56, 24.59], [-0.43, 8.0, 26.23], [-3.46, 3.75, 26.23], [2.98, 6.86, 25.07], [-0.92, 2.7, 50.72], [1.39, 5.94, 50.71], [1.15, 3.66, 50.28], [0.65, 8.53, 50.0], [0.13, 6.69, 49.53], [-2.05, 3.65, 49.53], [-0.43, 4.79, 49.22], [3.12, 6.76, 49.24], [0.82, 2.04, 48.48], [2.58, 4.5, 48.48], [-1.85, 3.18, 47.61], [0.63, 6.66, 47.61], [0.38, 4.21, 47.24], [3.72, 6.33, 46.93], [-0.91, 7.39, 46.56], [-3.04, 4.4, 46.56], [-1.35, 5.45, 46.28], [2.09, 7.49, 45.86], [-0.03, 2.67, 45.43], [1.7, 5.09, 45.43], [-2.65, 3.71, 44.67], [-0.12, 7.26, 44.67], [-0.46, 4.82, 44.3], [2.93, 6.9, 43.81], [2.49, 4.96, 43.55], [0.36, 1.97, 43.55], [-2.12, 6.0, 43.29], [1.27, 8.08, 42.8], [-0.8, 3.22, 42.42], [0.93, 5.64, 42.42], [-3.43, 4.26, 41.66], [-0.89, 7.81, 41.66], [-1.24, 5.37, 41.28], [2.16, 7.45, 40.8], [1.72, 5.51, 40.54], [-0.41, 2.52, 40.53], [1.28, 3.57, 40.27], [0.5, 8.63, 39.79], [-1.57, 3.77, 39.41], [0.15, 6.19, 39.41], [-0.02, 1.83, 38.65], [2.51, 5.38, 38.65], [-2.01, 5.92, 38.27], [1.39, 8.0, 37.79], [0.95, 6.06, 37.52], [-1.18, 3.08, 37.52], [0.51, 4.12, 37.26], [-0.27, 9.18, 36.78], [-2.34, 4.32, 36.4], [-0.62, 6.74, 36.4], [-0.79, 2.38, 35.63], [1.74, 5.93, 35.63], [1.4, 3.49, 35.26], [0.61, 8.55, 34.77], [0.18, 6.61, 34.51], [-1.95, 3.63, 34.51], [-0.26, 4.67, 34.25], [3.13, 6.75, 33.76], [-3.11, 4.87, 33.39], [-1.39, 7.29, 33.39], [-1.56, 2.94, 32.62], [0.95, 6.46, 32.62], [0.59, 4.06, 32.22], [-0.14, 9.09, 31.78], [-0.61, 7.15, 31.47], [-2.72, 4.19, 31.47], [-1.04, 5.22, 31.12], [2.36, 7.3, 30.85], [0.29, 2.4, 30.43], [2.07, 4.88, 30.43], [-2.32, 3.49, 29.59], [0.18, 7.0, 29.6], [-0.35, 4.73, 28.91], [3.3, 6.63, 28.89], [-1.39, 7.79, 28.41], [-3.58, 4.73, 28.41], [-1.97, 5.89, 27.84], [1.67, 7.79, 27.99], [-0.55, 2.82, 27.36], [1.39, 5.54, 27.36], [-5.1, 5.68, 50.72], [-2.79, 8.92, 50.71], [-3.02, 6.64, 50.28], [-3.53, 11.51, 50.0], [-4.05, 9.68, 49.53], [-6.22, 6.63, 49.53], [-4.6, 7.77, 49.22], [-1.06, 9.75, 49.24], [-3.36, 5.02, 48.48], [-1.6, 7.49, 48.48], [-6.03, 6.16, 47.61], [-3.54, 9.64, 47.61], [-3.8, 7.19, 47.24], [-0.46, 9.31, 46.93], [-5.08, 10.37, 46.56], [-7.22, 7.38, 46.56], [-5.53, 8.43, 46.28], [-2.08, 10.48, 45.86], [-4.2, 5.65, 45.43], [-2.48, 8.07, 45.43], [-6.83, 6.69, 44.67], [-4.29, 10.24, 44.67], [-4.64, 7.8, 44.3], [-1.25, 9.88, 43.81], [-1.68, 7.94, 43.55], [-3.81, 4.96, 43.55], [2.05, 3.02, 43.29], [-2.9, 11.06, 42.8], [-4.97, 6.2, 42.42], [-3.25, 8.62, 42.42], [0.75, 1.28, 41.66], [3.28, 4.83, 41.66], [-5.41, 8.35, 41.28], [-2.02, 10.43, 40.8], [-2.45, 8.49, 40.54], [-4.58, 5.51, 40.53], [-2.89, 6.55, 40.27], [-3.67, 11.61, 39.79], [-5.74, 6.75, 39.41], [-4.02, 9.17, 39.41], [-4.2, 4.81, 38.65], [-1.66, 8.36, 38.65], [-6.18, 8.9, 38.27], [-2.79, 10.98, 37.79], [-3.23, 9.04, 37.52], [-5.36, 6.06, 37.52], [-3.66, 7.1, 37.26], [3.9, 6.2, 36.78], [-6.52, 7.3, 36.4], [-4.79, 9.72, 36.4], [-4.97, 5.36, 35.63], [-2.43, 8.91, 35.63], [-2.78, 6.47, 35.26], [-3.56, 11.53, 34.77], [-4.0, 9.59, 34.51], [-6.13, 6.61, 34.51], [-4.43, 7.65, 34.25], [-1.04, 9.73, 33.76], [1.06, 1.89, 33.39], [2.79, 4.31, 33.39], [-5.71, 5.91, 32.64], [-3.2, 9.43, 32.64], [-3.56, 7.02, 32.19], [4.05, 6.09, 31.81], [-4.76, 10.12, 31.53], [-6.88, 7.15, 31.53], [-5.22, 8.21, 31.19], [-1.82, 10.29, 30.84], [-3.87, 5.44, 30.33], [-2.16, 7.83, 30.33], [-6.49, 6.48, 29.67], [-4.0, 9.98, 29.67], [-4.43, 7.65, 28.99], [-0.92, 9.64, 28.9], [2.7, 4.74, 28.54], [0.63, 1.85, 28.54], [-6.16, 8.88, 28.07], [-2.61, 10.85, 28.0], [-4.89, 5.92, 27.48], [-2.94, 8.64, 27.48]], "relaxed_positions_A": [[-0.37, 4.77, 6.88], [1.47, 2.15, 8.0], [2.7, 3.87, 7.99], [-3.74, 7.18, 9.16], [1.7, 3.3, 11.25], [-4.75, 6.6, 12.43], [-3.52, 8.32, 12.43], [-1.62, 5.66, 13.61], [-4.56, 7.77, 15.7], [3.65, 5.11, 16.88], [0.61, 0.86, 16.88], [0.47, 4.17, 18.05], [-2.48, 6.27, 20.15], [-0.57, 3.62, 21.32], [0.65, 5.33, 21.32], [-5.75, 8.61, 21.85], [-0.19, 4.62, 25.26], [-6.54, 7.91, 25.01], [-5.35, 9.58, 25.01], [-3.41, 6.92, 25.31], [-6.67, 4.77, 6.88], [-0.58, 8.12, 8.0], [-3.6, 3.87, 7.99], [-1.7, 1.22, 9.16], [-4.61, 3.3, 11.25], [1.56, 6.6, 12.43], [-1.48, 2.35, 12.43], [-3.66, 11.62, 13.61], [1.74, 7.77, 15.7], [-2.66, 5.11, 16.88], [-1.43, 6.82, 16.88], [-5.83, 4.17, 18.05], [3.83, 6.27, 20.15], [-2.61, 9.58, 21.32], [-5.65, 5.33, 21.32], [-3.76, 2.68, 22.46], [-2.16, 10.54, 24.61], [-0.41, 7.99, 26.19], [-3.44, 3.73, 26.19], [2.94, 6.89, 25.1], [-0.95, 2.72, 50.66], [1.36, 5.96, 50.66], [1.13, 3.68, 50.23], [0.62, 8.55, 49.94], [0.1, 6.71, 49.47], [-2.07, 3.67, 49.47], [-0.45, 4.81, 49.16], [3.09, 6.78, 49.18], [0.79, 2.06, 48.42], [2.55, 4.52, 48.42], [-1.88, 3.2, 47.55], [0.61, 6.68, 47.55], [0.35, 4.23, 47.18], [3.69, 6.35, 46.87], [-0.93, 7.41, 46.5], [-3.07, 4.42, 46.5], [-1.38, 5.47, 46.22], [2.07, 7.51, 45.8], [-0.05, 2.69, 45.38], [1.67, 5.11, 45.38], [-2.68, 3.73, 44.61], [-0.14, 7.28, 44.61], [-0.49, 4.83, 44.24], [2.9, 6.91, 43.75], [2.47, 4.97, 43.49], [0.34, 1.99, 43.49], [-2.15, 6.02, 43.23], [1.25, 8.1, 42.74], [-0.82, 3.24, 42.36], [0.9, 5.66, 42.36], [-3.45, 4.28, 41.6], [-0.91, 7.83, 41.6], [-1.26, 5.39, 41.23], [2.13, 7.46, 40.74], [1.7, 5.53, 40.48], [-0.44, 2.54, 40.48], [1.26, 3.59, 40.22], [0.48, 8.65, 39.73], [-1.59, 3.79, 39.35], [0.13, 6.21, 39.35], [-0.05, 1.85, 38.59], [2.49, 5.4, 38.59], [-2.03, 5.94, 38.21], [1.36, 8.02, 37.73], [0.92, 6.08, 37.47], [-1.21, 3.09, 37.47], [0.49, 4.14, 37.2], [-0.29, 9.2, 36.72], [-2.37, 4.34, 36.34], [-0.64, 6.76, 36.34], [-0.82, 2.4, 35.58], [1.72, 5.95, 35.58], [1.37, 3.51, 35.2], [0.59, 8.57, 34.72], [0.15, 6.63, 34.45], [-1.98, 3.64, 34.45], [-0.28, 4.69, 34.19], [3.11, 6.77, 33.71], [-3.14, 4.89, 33.33], [-1.41, 7.31, 33.33], [-1.58, 2.94, 32.57], [0.94, 6.48, 32.57], [0.58, 4.06, 32.18], [-0.17, 9.11, 31.72], [-0.62, 7.16, 31.42], [-2.74, 4.2, 31.42], [-1.05, 5.23, 31.11], [2.34, 7.31, 30.8], [0.28, 2.4, 30.37], [2.05, 4.89, 30.37], [-2.33, 3.48, 29.57], [0.19, 7.0, 29.58], [-0.33, 4.72, 28.94], [3.31, 6.62, 28.84], [-1.39, 7.78, 28.37], [-3.57, 4.72, 28.37], [-1.94, 5.87, 27.83], [1.67, 7.79, 27.99], [-0.56, 2.86, 27.41], [1.35, 5.54, 27.41], [-5.12, 5.7, 50.66], [-2.81, 8.94, 50.66], [-3.05, 6.66, 50.23], [-3.55, 11.53, 49.94], [-4.07, 9.69, 49.47], [-6.25, 6.65, 49.47], [-4.63, 7.79, 49.16], [-1.08, 9.76, 49.18], [-3.38, 5.04, 48.42], [-1.62, 7.5, 48.42], [-6.05, 6.18, 47.55], [-3.57, 9.66, 47.55], [-3.82, 7.21, 47.18], [-0.48, 9.33, 46.87], [-5.11, 10.39, 46.5], [-7.24, 7.4, 46.5], [-5.55, 8.45, 46.22], [-2.11, 10.49, 45.8], [-4.23, 5.67, 45.38], [-2.5, 8.09, 45.38], [-6.85, 6.71, 44.61], [-4.32, 10.26, 44.61], [-4.66, 7.82, 44.24], [-1.27, 9.9, 43.75], [-1.71, 7.96, 43.49], [-3.84, 4.97, 43.49], [2.03, 3.04, 43.23], [-2.93, 11.08, 42.74], [-5.0, 6.22, 42.36], [-3.27, 8.64, 42.36], [0.72, 1.3, 41.6], [3.26, 4.84, 41.6], [-5.44, 8.37, 41.23], [-2.04, 10.45, 40.74], [-2.48, 8.51, 40.48], [-4.61, 5.52, 40.48], [-2.92, 6.57, 40.22], [-3.7, 11.63, 39.73], [-5.77, 6.77, 39.35], [-4.04, 9.19, 39.35], [-4.22, 4.83, 38.59], [-1.69, 8.38, 38.59], [-6.21, 8.92, 38.21], [-2.81, 11.0, 37.73], [-3.25, 9.06, 37.47], [-5.38, 6.08, 37.47], [-3.69, 7.12, 37.2], [3.88, 6.22, 36.72], [-6.54, 7.32, 36.34], [-4.82, 9.74, 36.34], [-4.99, 5.38, 35.58], [-2.46, 8.93, 35.58], [-2.8, 6.49, 35.2], [-3.58, 11.55, 34.72], [-4.02, 9.61, 34.45], [-6.15, 6.63, 34.45], [-4.46, 7.67, 34.19], [-1.07, 9.75, 33.71], [1.04, 1.91, 33.33], [2.76, 4.33, 33.33], [-5.74, 5.92, 32.58], [-3.22, 9.45, 32.58], [-3.58, 7.04, 32.15], [4.02, 6.11, 31.76], [-4.78, 10.14, 31.47], [-6.9, 7.16, 31.47], [-5.23, 8.21, 31.14], [-1.84, 10.3, 30.79], [-3.86, 5.45, 30.27], [-2.17, 7.82, 30.27], [-6.49, 6.47, 29.63], [-3.99, 9.97, 29.63], [-4.4, 7.62, 28.99], [-0.93, 9.65, 28.85], [2.73, 4.72, 28.48], [0.66, 1.82, 28.49], [-6.1, 8.84, 28.08], [-2.61, 10.85, 27.96], [-4.87, 5.92, 27.44], [-2.94, 8.62, 27.44]], "largest_force_eV_per_A": 0.041}, "notes_on_the_results": {"warnings": ["Alone, the slab of CaPtO₃ has states deep in its gap, as a face that isn't fully reconstructed does. Its bare levels, the dipole and the work may therefore be far from a real surface's, and so may the line-up where the crystals hardly bond.", "The joined cell has rearranged, moving an atom of Cs in CsS by 1.9 Å, and another search could end elsewhere.", "The calculated cell of CsS differs in shape from its measured one by over 5%, so the fit and the strains may not be the real crystal's."]}, "run_times": ["structure search with the learned potential PET-MAD and D3 (200 atoms): 543 s on 16 vCPUs (AMD EPYC).", "r²SCAN+rVV10 potentials and edges of a bulk crystal in our DFT code, 2 runs (4 to 10 atoms): 5 s each on 16 vCPUs (AMD EPYC).", "HSE06 band edges of a bulk crystal in our DFT code, 2 runs (4 to 10 atoms): 6 to 7 s each on 16 vCPUs (AMD EPYC).", "r²SCAN+rVV10 relaxation of a slab in our DFT code, 5 runs (40 to 200 atoms): 34 to 875 s each on 16 vCPUs (Intel Xeon).", "r²SCAN+rVV10 single point of a slab in our DFT code, 5 runs (40 to 200 atoms): 34 to 676 s each on 16 vCPUs (Intel Xeon)."]}